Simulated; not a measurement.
{"formula": "AgFeS2", "space_group": "I-42d", "property": "band gap", "method": {"name": "HSE06, without phonons or spin–orbit coupling", "program": "dft", "known_error": "In our tests on 44 magnetic insulators of 3d metals, HSE06 missed the measured gap, mostly an edge of absorption, by 0.7 eV on average, and was usually too wide."}, "notes": ["HSE06 can open a false gap in a magnetic chalcogenide, pnictide or intermetallic compound of V, Cr, Fe, Co or Ni that is really a metal, or make a real gap far too wide: in one of our tests three times the measured one.", "Coordinates of k are in the reciprocal axes of the conventional cell.", "The remaining notes are on the crystal's structure and ground state.", "r²SCAN's large moments can open a gap in a chalcogenide or pnictide of Fe, Co or Ni that is really a metal, as FeSe is, though a real gap may also be over twice as wide.", "r²SCAN can choose the wrong magnetic order, or give one to a crystal that really has none."], "values": {"band_gap_eV": 1.88, "gap_type": "indirect", "valence_top_at": "zone-boundary point k = (0.5, 0.5, 0)", "conduction_bottom_at": "zone-boundary point k = (0, 0, 1)", "least_direct_gap_eV": 2.12, "least_direct_gap_at": "zone-boundary point k = (0.5, 0.5, 0)"}, "measured": ["Measured on FeAgS2 (I-42d): band gap 0.88 eV (nanostructure, optical measurements on nanowire ensembles)."], "structure": {"cell": {"a": 5.653, "c": 10.398}, "sites": [["Ag", "4a", 0, 0, 0], ["Fe", "4b", 0, 0, 0.5], ["S", "8d", 0.2947, 0.25, 0.125]], "relaxed_in": "r²SCAN", "starting_structure": "a measured one from the Crystallography Open Database"}, "ground_state": {"method": "r²SCAN", "program": "dft", "energy_above_hull_meV_per_atom": 0, "band_gap_eV": 0.77, "magnetic_order": "antiferromagnetic"}, "run_times": {"this_property": ["HSE06 single point with band energies (8 atoms, 75 k-points, bands at 7 k-points, spin-polarised): 61 s on 16 vCPUs (AMD EPYC)."]}}